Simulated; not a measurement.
{"film": "amorphous Ga–Zn oxide (Ga:Zn = 5:1)", "defect": "an oxygen vacancy", "method": "Plane-wave PAW DFT in VASP 6.6.1, with the potentials In_d, Ga_d_GW, Zn, O and H, at 450 eV, in a periodic amorphous cell of about 72 metal atoms, made self-consistent at the one k-point (¼, ¼, ¼). Each run begins with a rough one in PBEsol, which in a charged cell gives a BRMIX warning, as it starts from neutral atoms. Every run is a single point at a structure that r²SCAN relaxed in our DFT code, in a cell that a learned potential had quenched. A defect's structure is a minimum from a search about one site. It needn't be the lowest there, nor its charge the stable one. The cell has one defect for about 100 O, and a uniform background cancels any charge. Its O are matched to the perfect film's by the least movement, which also names any vacant site, and a distance from the defect is from the nearest of that site and its H. r²SCAN and LAK are meta-GGAs, and HSE06 is a screened hybrid. A quadrupole coupling, as NMR sees it, is C_Q = eQV_zz/h, where V_zz is the largest principal value in size of the electric field gradient at the nucleus, with the atoms at rest and no spin. η is that tensor's asymmetry, from 0 to 1, and near 1 the sign of C_Q means little. Q is 2.85783 for ²H, −25.58 for ¹⁷O, 772 for ¹¹⁵In, 107 for ⁷¹Ga and 122 for ⁶⁷Zn, in mb (Pyykkö, Mol. Phys. 116, 1328, 2018), the last good to 8%. The cores are frozen, so their polarisation is left out. The atoms described are any H, any hydroxyl's O, the nearest metal to any H on metal and, where electrons are trapped, the nearby metal or pair of metals whose spheres gain most s electrons in r²SCAN. Beside an H, those must also match the metals that hold the electrons in our DFT code. If that leaves no O or no metal, the most changed one is added, which is that within 4 Å whose 1s level the defect moves most, up or down. In, Ga and Zn count as bonded to O within 2.65, 2.35 and 2.5 Å, and to H within 2.45, 2.2 and 2.25, and H to O within 1.3.", "film's_making": "The film is modelled by 8 cubic, periodic and stoichiometric cells of 174 atoms, with no surface and no hydrogen of their own. A learned potential cooled each from a melt, at 10 K/ps from 1,900 to 700 K, at no pressure. r²SCAN relaxed the cells to zero pressure, though a cube keeps a shear stress of about 1 GPa, and aged them: it put a vacancy (neutral, and +2) or a proton at each O, or a hydride beside each metal atom, relaxed, undid that and relaxed again, and kept any form that was over 0.04 eV lower with no O–O or metal–metal bond. A wider search can still find lower ones. A sputtered or ALD film isn't made so, and its structure may differ.", "known_errors": "Against PySCF's r²SCAN with all electrons in 11 small molecules, the gradients at In, Ga and Zn were on average 10 to 12% too small with the usual potentials, and 2 to 4% with semicore ones, which free the next s and p shells. With either they were about 4% too small at O, and 3% too large at H. In four cells of amorphous InGaZnO₄, semicore potentials raised In's by 10%, Ga's by 9% and Zn's by 4%. No value here is corrected for that. In five defects' cells with the usual potentials, a cutoff of 600 eV or four k-points moved an element's in r²SCAN by under 1% on average. No larger cell was tried, and no second code has repeated a film.", "lab_check": "Against seven measured couplings of Zn, Ga and O in crystalline oxides and hydroxides, r²SCAN's median miss was 20%, which misses our bar of 15%, LAK's 20% and HSE06's 18%. r²SCAN's were 20 to 26% too small at three Ga, 43% at the one Zn, and up to 17% too large at three O. With semicore potentials, which we tried afterwards, its median miss was 18%. We found none at In or H, or in a film.", "series": "Quadrupole couplings: oxygen vacancies in amorphous Ga–Zn oxide (Ga:Zn = 5:1)", "cell": {"name": "cell 3, site 145", "atoms_with_no_defect": "Ga60 Zn12 O102", "side_Å": 12.83, "film's_density_g/cm³": 5.2}, "charge": "+2", "metals_about_the_vacant_site_in_the_perfect_film": "Ga3", "atoms_within_4_Å_of_the_defect_or_described_below,_by_their_numbers_in_this_cell,_xyz_in_Å": "the vacant site: 0.00 0.00 0.00; Ga 59: 0.01 -1.67 -1.04; Ga 10: 1.73 0.85 -0.95; O 109: 1.55 1.41 0.82; O 94: -1.10 -0.63 -2.04; O 114: 1.65 -0.91 -1.54; O 72: 1.75 -1.27 1.26; Ga 3: -1.59 0.95 1.94; Ga 41: 1.53 0.17 2.23; O 142: -0.75 -2.61 0.34; O 95: 0.58 2.00 -1.84; O 121: -1.24 2.38 0.79; O 164: -2.58 -0.35 1.14; O 76: -0.19 0.32 2.98; Zn 71: -1.80 1.12 -2.38; Ga 26: -2.48 -2.16 0.72; Ga 36: -0.49 3.33 -0.89; O 152: -0.05 -3.27 -1.98; Ga 43: 1.67 3.20 1.43; O 138: 3.53 1.31 -1.17", "about_this_form": ["The perfect film here is a lower form of the cell, to which the search for this defect led."], "nuclei": [{"nucleus": "¹⁷O of atom 114", "is": "the most changed O within 4 Å", "neighbours_(and_how_many_O_each_metal_has)": "Ga at 1.85 Å (4 O), Ga at 1.88 Å (4 O), Ga at 1.93 Å (4 O)", "from_the_defect_Å": 2.43, "in_the_perfect_film": "Ga at 1.84 Å (4 O), Ga at 1.92 Å (5 O), Ga at 1.97 Å (5 O)", "moved_from_there_Å": 0.2, "in_the_perfect_film_in_r²SCAN": {"C_Q_MHz": 5.05, "η": 0.76}, "C_Q_MHz": {"r²SCAN": 6.99, "LAK": 6.61, "HSE06": 7.16}, "η": {"r²SCAN": 0.44, "LAK": 0.44, "HSE06": 0.45}}, {"nucleus": "⁷¹Ga of atom 59", "is": "the most changed metal within 4 Å", "neighbours": "O at 1.82, 1.83, 1.86 and 1.88 Å; nearest metal Ga at 2.82 Å", "from_the_defect_Å": 1.96, "in_the_perfect_film": "O at 1.84, 1.88, 1.92, 1.92 and 1.97 Å; nearest metal Ga at 2.84 Å", "moved_from_there_Å": 0.17, "in_the_perfect_film_in_r²SCAN": {"C_Q_MHz": 11.8, "η": 0.87}, "C_Q_MHz": {"r²SCAN": -20.5, "LAK": -20.5, "HSE06": -21.3}, "η": {"r²SCAN": 0.76, "LAK": 0.77, "HSE06": 0.77}}], "other_atoms_within_4_Å": {"columns": "the atom (and its neighbours), its distance from the defect in Å, C_Q in MHz in the perfect film in r²SCAN, the same here in r²SCAN, LAK and HSE06, and η here in r²SCAN", "rows": ["Ga 10 (4 O, was 5 O) 2.15 14.5 14.2 14.3 14.6 0.49", "O 109 (Ga3, was Ga4) 2.25 3.23 5.15 4.83 5.32 0.61", "O 94 (Ga2Zn) 2.40 4.15 6.04 5.70 6.19 0.34", "O 72 (Ga2) 2.50 5.07 -4.58 -4.20 -4.83 0.92", "Ga 3 (4 O) 2.68 -8.0 13.3 13.4 13.7 0.28", "Ga 41 (4 O) 2.71 -25.8 -27.0 -27.0 -28.4 0.23", "O 142 (Ga3) 2.74 3.78 4.48 4.20 4.59 0.48", "O 95 (Ga3, was Ga3Zn) 2.78 2.43 4.47 4.20 4.65 0.50", "O 121 (Ga3) 2.80 5.40 6.19 5.86 6.37 0.47", "O 164 (Ga2Zn, was Ga2Zn2) 2.84 -3.86 -4.96 -4.66 -5.17 0.63", "O 76 (Ga3) 3.00 4.95 4.85 4.53 5.04 0.53", "Zn 71 (4 O) 3.19 -26.6 -27.0 -27.4 -28.1 0.65", "Ga 26 (4 O) 3.37 15.3 16.7 16.7 17.5 0.39", "Ga 36 (5 O, was 6 O) 3.48 24.4 17.9 18.2 18.5 0.99", "O 152 (Ga3) 3.83 4.64 4.58 4.27 4.77 0.38", "Ga 43 (4 O) 3.88 17.6 17.4 17.4 18.0 0.58", "O 138 (Ga3) 3.94 5.36 5.65 5.21 5.90 0.42"]}, "run_times": ["r²SCAN ground state, with core levels and field gradients, in VASP, 2 runs (173 to 174 atoms): 557 to 692 s each on 16 vCPUs (Intel Xeon).", "LAK ground state, with core levels and field gradients, in VASP (173 atoms): 561 s on 16 vCPUs (AMD EPYC).", "HSE06 ground state, with core levels and field gradients, in VASP (173 atoms): 2,670 s on 16 vCPUs (Intel Xeon)."]}